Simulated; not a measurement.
{"material": "amorphous In₇₃Zn₂₇ oxide", "family": "amorphous oxide semiconductors", "design": {"base": "In", "second": "Zn", "second_percent": 27, "third": null, "third_percent": 0, "fourth": null, "fourth_percent": 0}, "nominal_atomic_percent": {"In": 30.87, "O": 57.72, "Zn": 11.42}, "method": "One cell of this glass, which learned potentials quenched from the melt and DFT then relaxed. One cell's values scatter about the glass's. Springs kept the hot anions from pairing. So fast a quench leaves more disorder than a real glass has, and the composition may really crystallise or unmix. VASP then calculated the cells in r²SCAN+rVV10 at one k-point, without spin. A learned potential proposes how the ions follow a strain or a field, and directions in which it slides are pinned. That can leave one cell's modulus a fifth too high. The moduli are Voigt's averages, an upper bound. Neighbours are counted within 1.32 times the cation's usual distance to its three nearest anions, and their means are over the cations. The mean bond length averages each kind of bond's median. The formation energy is from the elements' crystals and molecules, with no correction. The electrons' responses are plain r²SCAN's. The spectrum is of independent electrons on a finer mesh, with the empty bands raised by HSE06's shift. Tauc's line is fitted where α is 30,000 to 200,000 per cm, and no gap is given where it ends well below the cells' lowest transitions. The index is at 633 nm, from ε∞ in a finite field, with that spectrum's dispersion.", "check_against_measurements": {"summary": "Against measurements on dense films and bulk glasses of oxides and oxynitrides, this method's mean error, and its root-mean-square error in a change, were: density 1% low and 5% (45 cases); Young's modulus 18% low and 21% (29 cases); index 1% high and 3% (34 cases); dielectric constant κ 3% low and 37% (76 cases); Tauc gap 13% low and 23% (31 cases, and 1 with no value). Over amorphous materials of all sorts, they were 1% high and 2% for 50 bond lengths, and 1% high and 13% for 53 coordination numbers. No formation energy or thermal conductivity was compared.", "properties": {"density": {"bar": "met", "least_change_taken_as_resolved": "12%"}, "Young's modulus": {"bar": "missed, with an error in a change of 21% (23% among films), against a bar of 11% and 64% for predicting no change", "least_change_taken_as_resolved": "26%"}, "refractive index": {"bar": "missed, with an error in a change of 4.1% among films, against a bar of 3.5% and 19% for predicting no change", "least_change_taken_as_resolved": "7%"}, "dielectric constant κ": {"bar": "missed, with an error in a change of 37% (45% among films), against a bar of 15% and 90% for predicting no change", "least_change_taken_as_resolved": "57%"}, "mean bond length": {"bar": "missed, with an error in a change of 2.7% among films, against a bar of 2% and 22% for predicting no change", "least_change_taken_as_resolved": "4%"}, "mean coordination number": {"bar": "missed, with an error in a change of 13% (15% among films), against a bar of 10% and 69% for predicting no change", "least_change_taken_as_resolved": "17%"}}}, "atoms_in_the_cell": {"In": 30, "O": 57, "Zn": 12}, "density_g_per_cm3": 6.502, "youngs_modulus_gpa": 109.066, "mean_coordination": 5.167, "mean_bond_length_angstrom": 2.113, "formation_energy_ev_per_atom": -1.712, "bulk_modulus_gpa": 118.216, "shear_modulus_gpa": 40.508, "failures": [], "structure_from_the_learned_potential": {"cubic_cell_side_angstrom": 10.981, "positions_angstrom": {"In": [[10.321, 1.262, 6.748], [4.827, 2.573, 9.127], [5.455, 7.718, 5.598], [2.629, 8.653, 10.352], [0.916, 5.876, 5.327], [5.774, 10.297, 3.175], [2.794, 6.871, 7.679], [8.055, 10.306, 5.922], [4.296, 2.512, 2.861], [2.078, 2.307, 5.187], [5.741, 5.98, 8.657], [8.553, 6.066, 9.938], [6.446, 5.636, 2.314], [3.698, 5.602, 0.129], [5.066, 1.379, 5.938], [5.161, 10.028, 8.195], [2.09, 10.974, 2.25], [8.767, 7.973, 4.064], [10.452, 9.414, 0.936], [10.809, 2.301, 3.196], [10.15, 1.492, 0.183], [8.643, 9.097, 9.184], [0.044, 8.815, 7.251], [2.733, 9.588, 5.519], [2.041, 0.897, 8.588], [7.293, 0.204, 0.079], [0.504, 3.93, 8.427], [0.552, 6.381, 10.661], [7.807, 3.315, 7.018], [1.844, 3.037, 0.327]], "O": [[9.035, 3.385, 3.247], [9.927, 9.242, 5.384], [10.375, 8.536, 2.765], [3.176, 4.14, 1.612], [1.588, 5.218, 7.165], [4.743, 6.003, 6.816], [5.983, 3.607, 2.286], [7.854, 4.95, 0.626], [2.214, 6.43, 3.685], [9.53, 7.601, 8.095], [2.219, 7.223, 0.842], [2.104, 2.005, 2.812], [5.186, 4.445, 9.997], [0.224, 1.041, 4.84], [0.563, 2.011, 9.733], [5.931, 1.322, 3.935], [7.456, 7.903, 5.944], [9.769, 7.766, 10.77], [4.381, 9.704, 10.19], [6.95, 10.249, 9.209], [1.303, 7.778, 9.024], [0.167, 5.779, 1.767], [8.26, 1.876, 0.788], [9.723, 3.055, 7.624], [4.093, 0.884, 7.981], [6.417, 9.73, 1.237], [7.661, 9.778, 3.887], [5.815, 2.85, 7.322], [6.038, 10.518, 6.357], [1.456, 10.366, 7.308], [8.254, 6.263, 3.029], [3.141, 1.746, 10.294], [4.172, 0.414, 2.059], [6.931, 7.435, 9.743], [1.565, 7.807, 6.118], [1.976, 4.73, 10.058], [7.15, 4.117, 5.196], [1.33, 2.303, 7.17], [4.468, 8.854, 4.093], [3.286, 0.57, 5.167], [9.821, 6.194, 5.354], [10.953, 3.145, 1.252], [9.496, 10.485, 7.649], [8.348, 1.482, 5.754], [4.059, 8.643, 7.015], [5.009, 6.866, 1.334], [1.732, 9.487, 3.622], [10.277, 4.999, 9.773], [5.309, 6.159, 4.081], [10.777, 0.382, 2.08], [1.471, 10.076, 0.396], [0.913, 3.937, 4.327], [3.989, 6.977, 9.474], [5.831, 1.686, 10.71], [9.336, 10.556, 10.618], [4.036, 3.178, 4.916], [7.658, 5.279, 8.042]], "Zn": [[8.551, 6.565, 6.825], [9.526, 4.717, 1.671], [10.878, 10.179, 3.992], [5.217, 4.654, 5.383], [1.05, 7.535, 2.583], [1.658, 4.801, 2.675], [3.92, 7.184, 3.082], [4.359, 0.42, 0.165], [6.87, 3.218, 0.589], [8.754, 4.925, 4.398], [7.511, 2.417, 4.013], [5.781, 8.3, 0.115]]}}, "structure_relaxed_by_dft": {"cubic_cell_side_angstrom": 10.95, "positions_angstrom": {"In": [[10.311, 1.226, 6.781], [4.766, 2.572, 9.063], [5.451, 7.717, 5.577], [2.621, 8.629, 10.326], [0.934, 5.835, 5.334], [5.767, 10.263, 3.158], [2.802, 6.844, 7.659], [8.029, 10.261, 5.929], [4.267, 2.505, 2.829], [2.073, 2.312, 5.23], [5.742, 5.953, 8.626], [8.555, 6.07, 9.874], [6.454, 5.654, 2.303], [3.708, 5.585, 0.138], [5.062, 1.364, 5.89], [5.142, 9.993, 8.158], [2.085, 10.929, 2.236], [8.77, 7.935, 4.081], [10.407, 9.402, 0.94], [10.767, 2.301, 3.2], [10.076, 1.517, 0.196], [8.602, 9.071, 9.172], [0.041, 8.753, 7.256], [2.714, 9.562, 5.501], [2.02, 0.848, 8.613], [7.247, 0.243, 0.064], [0.52, 3.901, 8.447], [0.565, 6.355, 10.677], [7.794, 3.236, 6.959], [1.842, 2.992, 0.407]], "O": [[9.013, 3.402, 3.227], [9.909, 9.222, 5.39], [10.335, 8.512, 2.761], [3.224, 4.15, 1.636], [1.623, 5.169, 7.166], [4.734, 5.986, 6.794], [6.015, 3.587, 2.296], [7.81, 4.997, 0.608], [2.233, 6.408, 3.708], [9.489, 7.533, 8.109], [2.242, 7.225, 0.873], [2.085, 2.018, 2.642], [5.216, 4.411, 9.994], [0.25, 1.06, 4.846], [0.541, 1.98, 9.727], [5.913, 1.322, 3.894], [7.446, 7.876, 5.971], [9.756, 7.75, 10.756], [4.371, 9.671, 10.152], [6.93, 10.272, 9.146], [1.299, 7.733, 9.009], [0.189, 5.774, 1.794], [8.184, 1.944, 0.766], [9.731, 3.081, 7.572], [4.062, 0.864, 7.936], [6.427, 9.709, 1.227], [7.629, 9.71, 3.891], [5.777, 2.849, 7.273], [5.988, 10.447, 6.293], [1.448, 10.324, 7.29], [8.266, 6.236, 3.034], [3.119, 1.744, 10.269], [4.161, 0.39, 2.05], [6.919, 7.445, 9.679], [1.555, 7.769, 6.103], [1.991, 4.689, 10.077], [7.124, 4.094, 5.163], [1.365, 2.283, 7.202], [4.444, 8.839, 4.073], [3.267, 0.574, 5.091], [9.816, 6.18, 5.357], [10.887, 3.154, 1.256], [9.51, 10.401, 7.685], [8.349, 1.415, 5.861], [4.032, 8.611, 6.996], [5.014, 6.86, 1.322], [1.715, 9.446, 3.601], [10.262, 4.971, 9.785], [5.323, 6.156, 4.062], [10.717, 0.378, 2.102], [1.457, 10.069, 0.369], [0.927, 3.907, 4.319], [3.997, 6.947, 9.454], [5.782, 1.698, 10.642], [9.271, 10.545, 10.614], [4.009, 3.174, 4.876], [7.635, 5.205, 8.028]], "Zn": [[8.52, 6.498, 6.821], [9.494, 4.734, 1.659], [10.818, 10.175, 3.977], [5.199, 4.644, 5.372], [1.07, 7.548, 2.628], [1.682, 4.799, 2.679], [3.917, 7.173, 3.062], [4.334, 0.415, 0.156], [6.784, 3.295, 0.463], [8.754, 4.9, 4.421], [7.313, 2.61, 3.691], [5.769, 8.286, 0.103]]}}, "run_times": ["melt and quench on the learned potential PET-MAD-S 1.6, 6 runs (97 to 99 atoms): 2,099 to 8,971 s each on 16 vCPUs (AMD EPYC, Intel Xeon).", "r²SCAN+rVV10 relaxation in VASP, 6 runs (97 to 99 atoms): 726 to 2,970 s each on 16 vCPUs (AMD EPYC).", "r²SCAN response to a field in VASP, 4 runs (97 atoms): 1,786 to 3,542 s each on 16 vCPUs (AMD EPYC).", "r²SCAN+rVV10 force constants in VASP, 4 runs (97 atoms): 1,324 to 1,796 s each on 16 vCPUs (AMD EPYC, Intel Xeon).", "r²SCAN+rVV10 elastic constants in VASP, 6 runs (97 to 99 atoms): 2,169 to 3,162 s each on 16 vCPUs (AMD EPYC, Intel Xeon).", "HSE06 levels in VASP, 4 runs (97 atoms): 224 to 611 s each on 16 vCPUs (AMD EPYC, Intel Xeon).", "r²SCAN optical spectrum in VASP, 4 runs (97 atoms): 1,102 to 2,479 s each on 16 vCPUs (AMD EPYC, Intel Xeon)."]}